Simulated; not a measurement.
{"formula": "Ba2TiSe4", "space_group": "I4/mmm", "property": "lattice thermal conductivity", "of": {"temperature_K": 300}, "method": {"name": "harmonic phonons by finite displacements in r²SCAN+rVV10", "program": "Our DFT code for the forces and phonopy 4.13 for the interpolation, with our own scripts for the force constants and sums", "known_error": "In our tests of r²SCAN, 11 of 136 crystals with a measured structure had an imaginary mode, and in 7 crystals whose lowest mode was at 20i to 73i cm⁻¹, VASP's lay within 9 cm⁻¹ of it."}, "notes": ["The electrons are smeared by 0.15 eV, which weakens any anomaly that comes from the Fermi surface.", "In a metal an imaginary mode can depend on the functional: in our test on a compound without moments, one of about 70i cm⁻¹ in r²SCAN was a real 75 in PBEsol.", "The k-points can move a metal's low modes far: in our tests a denser mesh raised one by half in one metal, and made a large imaginary one real in another."], "caution": "Some of these results are doubtful; see the notes after them.", "values": {"conductivity_W_per_m_K": null}, "structure": {"cell": {"a": 4.951, "c": 16.353}, "sites": [["Ba", "4e", 0, 0, 0.3575], ["Ti", "2a", 0, 0, 0], ["Se", "4c", 0, 0.5, 0], ["Se", "4e", 0, 0, 0.1613]], "relaxed_in": "r²SCAN+rVV10", "starting_structure": "a calculated one from the Alexandria database"}, "ground_state": {"method": "r²SCAN+rVV10", "program": "our DFT code", "energy_above_hull_meV_per_atom": 44, "magnetic_order": "none"}, "notes_on_the_results": {"notes": ["No conductivity was calculated, since the Boltzmann equation needs every phonon to be real.", "The imaginary modes weren't calculated again with more k-points, although too few can make one where the bands are steep.", "There are imaginary modes at 3 of the 4 wavevectors that were calculated. The lowest calculated mode is 57i cm⁻¹ at Γ. It has 78% of its kinetic energy on Ti and 20% on Se, and moves the atoms mostly perpendicular to c. Ti moves furthest. So the crystal, as calculated, would distort at 0 K, unless zero-point motion prevents it. Heat can make such a structure stable, which harmonic phonons can't show.", "The remaining notes are on the crystal's structure and ground state.", "The crystal lies 44 meV per atom above another structure of this formula, one from Alexandria in space group P2_1/m.", "The ground state's bands, in r²SCAN+rVV10, touch or overlap only slightly, and that functional can close a real gap."]}, "run_times": {"this_property": ["Our DFT code, r²SCAN+rVV10 single point (7 atoms, 512 k-points): 26 s on 4 vCPUs (Intel Xeon).", "Our DFT code, r²SCAN+rVV10 single point, 24 runs: from 29 s (7 atoms, 512 k-points) to 1.9 min (14 atoms, 256 k-points) on 16 vCPUs (Intel Xeon), summing to 27 min.", "phonopy, phonon spectrum and thermal properties from given force constants (7 atoms): 1 s on 4 vCPUs (AMD EPYC).", "phonopy, phonon density of states from given force constants (7 atoms): 2 s on 4 vCPUs (AMD EPYC).", "Together these used 7.3 vCPU-hours."]}}